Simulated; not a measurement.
{"formula": "HoCoO3", "space_group": "Pnma", "property": "relaxed structure and ground state", "method": {"name": "LDA", "program": "our DFT code", "in_general": "The crystal is relaxed with density functional theory in our DFT code, a plane-wave PAW code, using LDA, the local density approximation, with spin. DFT starts from a learned potential's guess (PET-MAD or PET-OMat) where that lies near the starting structure, and from the starting structure too where the guess goes far. A few collinear magnetic orders are tried wherever a moment survives, and the relaxation keeps the starting symmetry unless such an order lowers it. All this is at 0 K, for perfectly ordered crystals, without zero-point energy, spin–orbit coupling, a Hubbard U or long-range dispersion forces.", "caveats": ["Holding 4f in the core can leave false steps in formation energy against La and Lu, which keep it in the valence. We haven't measured them in LDA. A frozen 4f shell overstates the lanthanides' contraction. In our r²SCAN tests against measured cells, insulators' volumes were typically 2% too large with Pr or Nd and 1 to 2% too small with Dy to Tm, against 0.5% too large with Y, La or Lu.", "Its PAW files were made for PBE, and in tests two programs' LDA formation energies typically differed by 0.01 eV per atom, and by 0.02 in oxides.", "Our PAW files hold the 4f electrons of Ho in the core, as those of a trivalent ion, so its 4f moments and levels are left out unless a method treats that shell by name."]}, "notes": ["Ho is calculated as trivalent, with its 4f electrons held in the core, so their moment and levels are left out. Its PAW file is pslibrary's, regenerated by Quantum ESPRESSO 7.5's atomic code with an added f projector that was set by agreement with VASP.", "Holding 4f in the core can leave false steps in formation energy against La and Lu, which keep it in the valence. We haven't measured them in LDA. A frozen 4f shell overstates the lanthanides' contraction. In our r²SCAN tests against measured cells, insulators' volumes were typically 2% too large with Pr or Nd and 1 to 2% too small with Dy to Tm, against 0.5% too large with Y, La or Lu."], "structure": {"cell": {"a": 5.383, "b": 7.197, "c": 4.976}, "sites": [["Ho", "4c", 0.0787, 0.25, 0.4757], ["Co", "4a", 0, 0, 0], ["O", "4c", 0.4737, 0.25, 0.6017], ["O", "8d", 0.1974, 0.5496, 0.6883]], "relaxed_in": "LDA", "starting_structure": "a measured one from the Crystallography Open Database", "before_relaxation": {"space_group": "Pnma", "cell": {"a": 5.416, "b": 7.375, "c": 5.144}, "sites": [["Ho", "4c", 0.068, 0.25, 0.482], ["Co", "4a", 0, 0, 0], ["O", "4c", 0.4747, 0.25, 0.5957], ["O", "8d", 0.1999, 0.5485, 0.6952]]}}, "values": {"volume_Å3_per_atom": 9.64, "density_g_per_cm3": 9.37, "formation_energy_eV_per_atom": -2.706, "band_gap_eV": 0.28, "least_direct_gap_eV": 0.28, "magnetic_order_without_4f_moments": "none"}, "measured": ["Measured at an unlisted temperature: a = 5.416 Å, b = 7.375 Å and c = 5.144 Å (Alonso et al., Journal of Materials Chemistry 16, 1555, 2006; COD 7221402). The relaxed volume is 6.2% smaller. In the measured cell, the relaxed fractional coordinates put every atom within 0.07 Å of its measured place."], "notes_on_the_results": {"notes": ["Relaxed HoCoO₃: space group Pnma, 20 atoms in the primitive cell, 9.64 Å³ per atom, 9.37 g/cm³", "Neighbours: Ho has 8 O at 2.18 to 2.49 Å [1 more O at 2.93 Å]. Co has 6 O (2 at 1.87 and 4 at 1.91 Å) [CoO₆ octahedron]. O1 has 2 Co at 1.87 Å (147° apart) and 2 Ho at 2.18 and 2.22 Å. O2 has 2 Co at 1.91 Å (147° apart) and 3 Ho (1 at 2.23, 1 at 2.36 and 1 at 2.49 Å). The shortest Ho–Co distance is 2.90 Å, Ho–Ho 3.51 Å and Co–Co 3.60 Å.", "Formation energy: −2.706 eV per atom, from hcp Ho (space group P6_3/mmc), ferromagnetic hcp Co (space group P6_3/mmc) and O₂ molecules.", "Magnetism: no moments. No lower state came from starting with parallel or opposed spins. Ho's 4f moment is left out, since its 4f electrons are held in the core.", "Band gap (LDA): 0.28 eV, direct, at Γ."]}, "run_times": {"this_calculation": ["Our DFT code, LDA single point, 11 runs (20 atoms): from 5 s (72 k-points, light settings) to 3.0 min (96 k-points, spin-polarised, light settings) on 4 vCPUs (AMD EPYC), summing to 8.9 min.", "Our DFT code, LDA single point (40 atoms, 48 k-points, spin-polarised, light settings): 43 s on 16 vCPUs (AMD EPYC).", "Our DFT code, LDA relaxation (20 atoms, 96 k-points, 7 steps): 50 s on 4 vCPUs (AMD EPYC).", "Our DFT code, LDA single point with band energies (20 atoms, 120 k-points, bands at 139 k-points): 13 s on 16 vCPUs (AMD EPYC).", "Our DFT code, LDA single point with band energies (20 atoms, 120 k-points, bands at 11 k-points): 9 s on 4 vCPUs (AMD EPYC).", "Together these used 54 vCPU-minutes."]}}